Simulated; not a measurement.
{"formula": "Ge4Se9", "space_group": "Pca2_1", "property": "dielectric response", "method": {"name": "r²SCAN perturbation theory for the field, and r²SCAN+rVV10 finite displacements for the vibrations, at 0 K", "program": "dft", "known_error": "In our tests against measurements, in r²SCAN, electronic permittivities of main-group and closed-shell compounds were typically 4% too high (65 crystals), and static ones under 20 were 4% off (85, mostly measured at room temperature)."}, "notes": ["The indices and the reflectance, at normal incidence, hold well below the gap and above the vibrations, and the polarisability is by Clausius and Mossotti's relation. A single permittivity is a mean over directions, and the single index and the reflectance follow from the mean electronic permittivity. The principal indices are listed lowest first, and the birefringence is their spread.", "Tensors have x along a and y in the plane of a and b, and a Born tensor is that of the atom at its site's listed position, with a row for each direction of the field. An element's sites are numbered in the structure's order.", "The listed frequencies are harmonic, at Γ and transverse, with each degenerate set given once. Stability away from Γ wasn't calculated.", "The static permittivity is for a cell that keeps its shape, so it leaves out any part from a piezoelectric strain.", "The remaining notes are on the crystal's structure and ground state.", "The gap in r²SCAN+rVV10 is typically 20 to 30% too narrow, by our tests."], "caution": "Some of these results are doubtful; see the notes after them.", "structure": {"cell": {"a": 17.842, "b": 7.03, "c": 12.094}, "sites": [["Ge", "4a", 0.0418, 0.1752, 0], ["Ge", "4a", 0.145, 0.6793, 0.498], ["Ge", "4a", 0.1691, 0.8101, 0.9217], ["Ge", "4a", 0.2261, 0.308, 0.934], ["Se", "4a", 0.0082, 0.329, 0.8312], ["Se", "4a", 0.0436, 0.8386, 0.9793], ["Se", "4a", 0.0525, 0.7569, 0.6317], ["Se", "4a", 0.1093, 0.8286, 0.3295], ["Se", "4a", 0.149, 0.2954, 0.0922], ["Se", "4a", 0.1466, 0.341, 0.4809], ["Se", "4a", 0.1774, 0.5366, 0.8083], ["Se", "4a", 0.2157, 0.0538, 0.8058], ["Se", "4a", 0.2432, 0.7878, 0.0811]], "relaxed_in": "r²SCAN+rVV10", "starting_structure": "a measured one from the Crystallography Open Database"}, "values": {"static_permittivity": 8.11, "electronic_permittivity": 6.1, "ionic_permittivity": 2.01, "refractive_index": 2.47, "principal_refractive_indices": [2.214, 2.491, 2.682], "birefringence": 0.468, "reflectance_below_the_gap": 0.179, "electronic_polarisability_Å3_per_formula_unit": 57.0, "static_permittivity_tensor": [[10.0, 0, 0], [0, 8.88, 0], [0, 0, 5.41]], "electronic_permittivity_tensor": [[7.19, 0, 0], [0, 6.21, 0], [0, 0, 4.9]], "born_charges_e": [{"site": "Ge1", "mean": 2.36, "tensor": [[3.2, -1.23, 0.36], [-0.12, 2.59, 0.36], [-0.27, 0.13, 1.28]]}, {"site": "Ge2", "mean": 2.29, "tensor": [[2.94, -1.33, 0.41], [0.12, 2.53, 0.27], [0.08, 0.12, 1.42]]}, {"site": "Ge3", "mean": 2.53, "tensor": [[2.96, 0.26, 0.43], [-0.56, 3.03, -0.05], [0.16, -0.1, 1.61]]}, {"site": "Ge4", "mean": 2.52, "tensor": [[2.84, -0.3, -0.29], [0.64, 3.26, -0.13], [0.25, -0.17, 1.46]]}, {"site": "Se1", "mean": -0.2, "tensor": [[0.16, 0.77, -0.32], [0.49, -0.27, -0.04], [0.05, -0.1, -0.48]]}, {"site": "Se2", "mean": -1.28, "tensor": [[-1.61, 0.82, 0.32], [0.61, -1.6, -0.14], [0.26, 0.02, -0.61]]}, {"site": "Se3", "mean": -1.26, "tensor": [[-2.14, 0.74, 0.02], [0.54, -0.8, 0.03], [-0.08, -0.01, -0.84]]}, {"site": "Se4", "mean": -0.42, "tensor": [[-0.38, 0.47, -0.39], [0.2, -0.41, 0.06], [0, 0.04, -0.48]]}, {"site": "Se5", "mean": -1.28, "tensor": [[-1.97, -0.25, 0.06], [-0.47, -0.94, 0.11], [0.2, -0.05, -0.94]]}, {"site": "Se6", "mean": -1.26, "tensor": [[-1.55, 0.84, 0.25], [0.53, -1.64, -0.11], [0.27, -0.07, -0.6]]}, {"site": "Se7", "mean": -1.54, "tensor": [[-1.32, 0.05, -0.25], [0.16, -2.41, 0.06], [-0.14, 0.17, -0.87]]}, {"site": "Se8", "mean": -1.35, "tensor": [[-1.22, -0.03, -0.02], [-0.27, -2.47, 0.09], [-0.11, 0.17, -0.35]]}, {"site": "Se9", "mean": -1.12, "tensor": [[-1.9, 0.19, -0.17], [0.51, -0.86, -0.07], [-0.33, -0.1, -0.6]]}], "infrared_active_frequencies_cm-1": [16, 19, 22, 24, 25, 30, 30, 32, 36, 38, 39, 46, 48, 48, 52, 54, 55, 56, 58, 59, 61, 62, 66, 66, 70, 70, 72, 72, 75, 75, 76, 79, 80, 80, 82, 85, 87, 87, 88, 90, 91, 92, 94, 95, 102, 105, 105, 107, 108, 109, 113, 117, 122, 122, 123, 124, 125, 125, 136, 139, 151, 153, 155, 197, 197, 198, 200, 200, 200, 207, 208, 209, 212, 213, 214, 243, 243, 243, 246, 247, 247, 250, 251, 258, 258, 258, 261, 263, 263, 264, 270, 271, 272, 274, 274, 281, 284, 284, 285, 288, 295, 296, 298, 298, 301, 301, 301, 302, 303, 303, 312, 318, 323, 327], "permittivity_that_each_adds": [0.0, 0.01, 0.04, 0.01, 0.08, 0.0, 0.08, 0.02, 0.0, 0.01, 0.03, 0.0, 0.0, 0.01, 0.0, 0.04, 0.0, 0.02, 0.01, 0.0, 0.0, 0.0, 0.0, 0.01, 0.02, 0.0, 0.02, 0.06, 0.0, 0.0, 0.05, 0.05, 0.01, 0.0, 0.0, 0.0, 0.01, 0.05, 0.0, 0.0, 0.06, 0.1, 0.01, 0.0, 0.0, 0.01, 0.01, 0.0, 0.0, 0.05, 0.0, 0.0, 0.0, 0.01, 0.02, 0.01, 0.01, 0.01, 0.0, 0.0, 0.0, 0.0, 0.0, 0.0, 0.0, 0.0, 0.0, 0.0, 0.0, 0.0, 0.0, 0.0, 0.0, 0.01, 0.0, 0.0, 0.0, 0.02, 0.0, 0.02, 0.34, 0.32, 0.0, 0.01, 0.0, 0.06, 0.01, 0.0, 0.0, 0.0, 0.08, 0.0, 0.01, 0.0, 0.02, 0.01, 0.01, 0.0, 0.0, 0.0, 0.0, 0.01, 0.0, 0.0, 0.01, 0.04, 0.0, 0.0, 0.01, 0.0, 0.0, 0.0, 0.06, 0.0], "other_optical_frequencies_cm-1": [20, 28, 33, 35, 47, 49, 60, 61, 66, 68, 72, 73, 81, 82, 91, 101, 109, 112, 116, 124, 125, 159, 197, 199, 207, 214, 243, 247, 257, 261, 263, 273, 277, 286, 289, 300, 304, 312, 320], "highest_polar_longitudinal_frequency_cm-1": 329}, "ground_state": {"method": "r²SCAN+rVV10", "program": "dft", "energy_above_hull_meV_per_atom": 6, "magnetic_order": "none"}, "notes_on_the_results": {"notes": ["Light that passes straight through the layers has indices of 2.491 and 2.682, which differ by 0.190.", "For a field straight across the layers the static permittivity is 5.41. Of the 2.01 that the ions add to the mean permittivity, 0.34 comes from the vibration at 247 cm⁻¹ (kinetic energy 53% Se and 47% Ge) and 0.32 from that at 250 cm⁻¹ (53% Ge and 47% Se). The lowest vibration that adds 0.1 or more is at 92 cm⁻¹ (73% Se and 27% Ge), and adds 0.10. The polar vibrations' mean frequency, weighted by what each adds and taken over inverse squares, is 72 cm⁻¹. That leaves out those under 25 cm⁻¹, which together add only 0.06.", "The lowest optical vibration's kinetic energy is 79% Se and 21% Ge, and the highest one's 66% Ge and 34% Se.", "The lowest frequency is too near zero to tell whether the crystal would distort, since for such a vibration a real one under 20 cm⁻¹ can't be told from an imaginary one."]}, "run_times": {"this_property": ["r²SCAN+rVV10 finite-difference Γ-point phonons with their ground state (52 atoms, 12 k-points): 91 min on 16 vCPUs (Intel Xeon).", "r²SCAN DFPT permittivity and Born charges with their ground state (52 atoms, 12 k-points, further k-points of its own for the field's response): 10 s on one H100 GPU.", "Together these used 24 vCPU-hours and 10 s of an H100."]}}